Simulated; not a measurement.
{"formula": "LaY2SnN", "space_group": "P4/mmm", "property": "electric field gradients and quadrupole couplings", "method": {"name": "r²SCAN", "program": "dft", "known_error": "In our tests on 74 crystals, 83 quadrupole couplings of various elements lay typically 10% from the measured ones, and within 25% four times in five, though small ones can be far off."}, "notes": ["The gradients are for atoms at rest. Vzz is the tensor's principal value of largest size. A coupling is the size of eQVzz/h, for the isotope's tabulated quadrupole moment Q (Stone, IAEA, INDC(NDS)-0833, 2021).", "Spin–orbit coupling is left out, which can move the gradients at and beside Sn. In our tests it moved some heavy elements' by next to nothing, and Bi's in Bi₂Se₃ by over half."], "caution": "Some of these results are doubtful; see the notes after them.", "values": {"sites": {"La": {"Vzz_1e21_V_per_m2": -22.8, "asymmetry": 0.0, "isotope": "139La", "quadrupole_coupling_size_MHz": 113, "highest_NQR_line_MHz": 24.3}, "Y": {"Vzz_1e21_V_per_m2": -18.0, "asymmetry": 0.04}, "Sn": {"Vzz_1e21_V_per_m2": 7.72, "asymmetry": 0.0}, "N": {"Vzz_1e21_V_per_m2": -1.41, "asymmetry": 0.0, "Vzz_axis": "along c (towards a neighbouring La)", "isotope": "14N", "quadrupole_coupling_size_MHz": 0.699, "highest_NQR_line_MHz": 0.524}}}, "structure": {"cell": {"a": 4.838, "c": 5.067}, "sites": [["La", "1a", 0, 0, 0], ["Y", "2e", 0, 0.5, 0.5], ["Sn", "1c", 0.5, 0.5, 0], ["N", "1b", 0, 0, 0.5]], "relaxed_in": "r²SCAN", "starting_structure": "a calculated one from the Alexandria database"}, "ground_state": {"method": "r²SCAN", "program": "dft", "energy_above_hull_meV_per_atom": 107, "magnetic_order": "none"}, "notes_on_the_results": {"notes": ["By Löwdin's projections, N's p orbital along the axis of Vzz holds 1.40 electrons, and the two across it 1.40 each on average. These counts move charge from anions to cations, so they compare only between sites with like neighbours, and to about 0.03 electron. In our tests an imbalance of under 0.2 electron followed the gradient poorly.", "At La, Y and Sn, a coarser mesh of k-points may change the gradient by up to a quarter, or by 0.04 × 10²¹ V/m² where it is small."]}, "run_times": {"this_property": ["r²SCAN single point with electric field gradients, 2 runs (5 atoms): 16 s (1,568 k-points) and 23 s (3,168 k-points) on 4 vCPUs (AMD EPYC).", "r²SCAN single point (5 atoms, 700 k-points): 11 s on 4 vCPUs (AMD EPYC).", "Together these used 3.3 vCPU-minutes."]}}